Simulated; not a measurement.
{"film": "Mo", "face": "Mo(110)", "precursor": "Mo(N(CH3)2)4", "co_reactants": ["Al(CH3)3"], "about": "A calculated cycle of thermal atomic layer deposition (ALD), in growth on one face of the film itself, so it says nothing of nucleation on another material. Its values are calculated, and use a measurement only where they say so. The precursor and the process may never have been tried, and volatility wasn't calculated. * marks an adsorbed species, (g) a gas and (s) a solid. Formulas show which atoms are joined, and no multiple bonds.", "caveat": "In rev-vdW-DF2's tests of this slab with Cl, CO and an adatom, a finer k-mesh than the energies' moved an energy of adsorption by up to 0.03 eV (1.5%), a wider cell (where the site was the same) by 0.02 eV (0.8%), and more held layers by 0.02 eV (0.9%), where the percentages are of those energies' mean size.", "series": ["Thermal ALD on Mo(110) with Al(CH3)3, in which the metal's precursor changes", "Thermal ALD on Mo(110) from Mo(N(CH3)2)4, in which the co-reactant changes", "Thermal ALD from Mo(N(CH3)2)4 and Al(CH3)3, in which the film or its face changes"], "conditions": "Mo(N(CH3)2)4 at 10 Pa for 2 s, then Al(CH3)3 at 100 Pa for 10 s, each followed by 5 s in vacuum. Single Al(CH3)3 units are in equilibrium with larger molecules, which are taken to land as such units with no barrier.", "method": {"slab": "The slab was cut from the crystal at rev-vdW-DF2's lattice (a = 3.149 Å), and is 6.7 Å thick, with its lowest 50% of atoms held.", "dft": "Plane-wave PAW DFT in our DFT code. Each adsorbed fragment and each step was calculated alone on a slab about 11 to 14 Å wide. Learned potentials proposed poses and paths, and rev-vdW-DF2 gave the structures and the adsorbates' harmonic vibrations. r²SCAN+rVV10, optB88-vdW and RPBE are single points on those. optB88-vdW is close kin to rev-vdW-DF2, so their agreement shows little. RPBE has no dispersion, and can leave a molecule unbound on those structures, which acts as a false barrier to its landing, so its kinetics means little for bulky precursors.", "network": "The steps were listed by rule: the loss of each ligand, the scissions of small fragments, chosen transfers of H and of ligands, and the ways to volatile products. A step outside that list may be faster. A metal complex or silane that any of our cycles doses is taken only in the pose in which it lands, even where a step makes it on the face. Some have a form that is lower by 0.2 to about 2 eV, so such a step can be far too slow. A larger ligand breaks down only by the one or two routes that a rough search with the learned potential PET-MAD found easiest, and takes H in one order. That choice matters: for one Ru precursor, adding other cycles' carbon fragments cut the growth 7 to 600 times, and the precursor's own deposition thousands of times. The co-reactant by itself runs on all this cycle's steps, which depend on the precursor's ligands, so its own deposit, and whether growth counts as self-limited, can differ greatly between cycles on one face.", "rates": "Harmonic transition-state theory, on the adsorbates' own modes less a saddle's lowest, with those under 50 cm⁻¹ raised to that, and ideal gases with their full entropy. There's no tunnelling, and equivalent paths count once. Diffusion and a molecule's landing in its adsorbed state are assumed to have no barrier. An atom joins or leaves a solid, with no barrier, as a bare adatom. On a flat face a lone one usually lies well above the solid, so the last ligand may leave more easily at a real step or island. A metal atom can also do so with one of the face's O, as at a kink, and in a further run with one halogen. Either can give etching, which may or may not be real. Where DFT's layers of a compound film's own elements, or of Al or Zn, gather into islands, atoms also pass straight between those and the solids, which can speed etching as well as growth, though a step's values are a lone adatom's. Other atoms first have to leave theirs.", "simulation": "Our own mean-field rate equations, with 15 sites a nm² and nothing fitted to measurements, ran from the clean face for up to 100 cycles. Residues can go on building up for thousands, so even a growth that isn't marked as still changing may later fall, or stop. By-products never return, one with a metal, Si or B but no C or H leaves no faster than its vapour pressure in that functional allows (where it isn't also a reactant, and the calculated solids and 100 Pa of O2 can make it up; RPBE's is often many powers of ten above the others', and can give false etching), and the face keeps its structure. In a cycle, residues stay on top and block the face, and a solid that their chemical potentials favour is only noted. The precursor was also run by itself, on the steps that all its cycles on this face share, and once more with its metal's carbides, nitrides, oxides and phosphides free to grow and one atomic layer of the film within reach. Any carbon of its own can also become graphite, with no barrier, in a third such run, and in no other. In those three its own O, and its N except on a nitride, are crowded as its other fragments are. No other solid has a surface of its own, so the model can miss the growth of an oxide that ends a real window. The cycles ended sooner only where they repeated exactly, or were very slow to integrate. Any others are marked as still changing if their deposit varied by over 5% plus 0.005 atoms a nm² in the last 30, unless they swing. A swing's mean can depend on the time steps. Bare foreign adatoms that are under 1e-20 a site name no solid, unless the face also holds islands of them, or bare carbon chains.", "crowding": "A fragment's binding weakens as in DFT's layers of it, or of one with the same two or more atoms other than H, and steeply beyond the densest, which a small cell can make too sharp for a large ligand. Any other, and NH3, is raised by the layer's spreading pressure times its van der Waals footprint, and if it's volatile by at most its binding. Any attraction in DFT's layers is left out, unless single atoms gather into islands. A gas with a calculated vapour pressure counts as volatile above 1e-4 Pa, a sharp switch that can itself start or stop the growth. Only this cycle's own layers lend their curves, so another cycle on this face may crowd the same fragment differently. A molecule that may lie on top of the layer takes almost no room, so one that evaporates slowly can pile up past a layer. A metal complex's saddle is raised as its reactants are, and any other by the mean of its two sides. There are no hydrogen bonds between unlike species, so NH3 and H2O are hindered too much. In 5678 of our rev-vdW-DF2 calculations of a fragment or a saddle in a layer of another, made after this rule was chosen, the mean rise was 0.52 eV, and 0.80 eV by this rule, whose mean error was 0.50 eV (77% of the rises' mean size). 40% of those layers were of O, CO, Cl or F, and 75% on pure metals. A full layer can jam, since a step's products need their whole size in it, which can give a false lack of growth. Growth can be very sensitive to those sizes: making one residue 7% smaller cut one cycle's a hundredfold, and giving fragments that differ only in H their own sizes, in place of one, moved some onsets by over 200 K, in several functionals alike. The model also assumes that H crowds only H, that bare metal atoms crowd only each other, that a co-reactant's own O, N, halogen, Si, B, Al or Zn species crowd only each other (but for O beside a halide or oxide precursor), and that all the rest crowd each other. In DFT's layers those groups do crowd each other. The assumption stands in for a real layer's defects and for reactions on top of it, so the groups' amounts can add up to more than a real face holds. One further run has a single group. Where a layer was calculated in two cells, and its lone fragment binds more strongly in the wider one than in the narrower, that gain is left out, as is any smaller repulsion."}, "checks_against_measurements": ["This model missed our pass mark against published processes (70% of each outcome right, and temperatures within 50 K, better than guessing their median and 75% in order). So did an earlier version, whose cases guided its changes. It ran at its own doses, on flat faces, and is fitted to no case, but wasn't built blind to any. Growth counted, self-limited or not, at any temperature that the paper tried, unless one foreign solid stayed favoured. The figures are rev-vdW-DF2's. Its new cases are too few for a pass. Of 6 processes that grew the metal, it grew it in 3, but all of those are just old cases with one more dose. In 6 that grew an oxide or a nitride, it grew no metal, but nothing else either. For 7 precursors, its temperatures of decomposition were a mean 219 K from the published ones (42% of the absolute temperature; +162 K with its sign), or 120 K (23%; +40 K) if their carbon can become graphite, against 85 K for guessing their median. Many of the published ones are only upper bounds, and one is disputed. On the old cases, which are no test of the changes, it grew the metal in 19 of the 24 that did (RPBE in 4, and rev-vdW-DF2 in 2 if every adsorbate crowds every other), and wrongly in 3 of the 11 that didn't. It was off by 78 K (16%; +58 K) in 18 lowest reported temperatures of growth, against 47 K for guessing, and by 267 K (50%; +255 K) in 8 of decomposition, or 126 K (24%; +37 K) with graphite, against 86 K. Temperatures outside 50 to 650 °C count as those ends, and without graphite 9 of the 15 precursors didn't decompose below 650 °C. Most of the processes that grew the metal burn the ligands of Ru, Rh or Ir, and none confirms the model's growth from a chloride, or of a silicide or an aluminide.", "Against the tabulated enthalpies of 26 whole reactions of 12 precursors (halides, carbonyls and RuO₄), for each molecule of precursor, the mean absolute error was 1.57 eV (47% of the mean size) in rev-vdW-DF2, 1.59 (47%) in r²SCAN+rVV10, 1.94 (57%) in optB88-vdW and 1.76 (52%) in RPBE. Every one was too far uphill in every method, so the methods' spread doesn't show this error. VASP repeated three of them in all but RPBE, and was a further 0.05 to 0.36 eV uphill (2% to 13% of the error). In rev-vdW-DF2, 93 differences between them of over 0.3 eV (5.1 on average) were 15% off, and 95% had the right sign. So rev-vdW-DF2 missed our pass mark (0.5 eV and 15%). For 3 that burn two precursors' ligands, the mean absolute error was 5.53 eV (8.9% of the mean size) in rev-vdW-DF2, 4.46 (7.1%) in r²SCAN+rVV10, 5.67 (9.1%) in optB88-vdW and 4.88 (7.8%) in RPBE. So rev-vdW-DF2 missed our pass mark (the same).", "Against 15 barriers of small molecules on Ru, Rh, Ir and NiAl, derived from measurements (three are those of functionals that match molecular beams, one of them RPBE), the mean absolute error was 0.41 eV (46% of the mean size) in rev-vdW-DF2, 0.50 (55%) in r²SCAN+rVV10, 0.35 (39%) in optB88-vdW and 0.16 (18%) in RPBE. On average rev-vdW-DF2 put the 7 from the gas 0.56 eV (77%) too low, the 5 splittings on the surface 0.29 eV (31%) too low and the 3 recombinations 0.28 eV (22%) too high. In rev-vdW-DF2, 29 differences between them of over 0.2 eV (0.87 on average) were 58% off, and 86% had the right sign. So rev-vdW-DF2 missed our pass mark (0.2 eV and 25%, with differences under 50% off and 85% right in sign). RPBE met it. Trends between faces are barely tested. No measured case had a halogen, a precursor or a large ligand, or was on Mo or a silicide.", "Against 9 binding energies of H, O and small molecules on Ru, Rh and Ir, derived from measurements, the mean absolute error was 0.33 eV (29% of the mean size) in rev-vdW-DF2, 0.49 (43%) in r²SCAN+rVV10, 0.33 (29%) in optB88-vdW and 0.29 (25%) in RPBE. In rev-vdW-DF2, all of them were too strong. RPBE's error is mostly that of NH₃ and two alkanes, which it binds too weakly or not at all. In rev-vdW-DF2, 7 differences between them of over 0.2 eV (0.61 on average) were 25% off, and 100% had the right sign. So rev-vdW-DF2 missed our pass mark (0.2 eV and 25%, with differences under 50% off and 85% right in sign). Trends between faces are barely tested. No measured case had a halogen, a precursor or a large ligand, or was on Mo or a compound."], "this_network": {"fragments": 53, "steps": {"with a saddle": 79, "with no saddle on their lowest proposed path": 3, "with an estimated top": 4}, "layers": 14}, "how_steps_are_given": "Each functional's list is the reaction energy and the barrier (electronic, in eV), and log10 of the rate constant per second at 200, 300 and 400 °C. All are for the bare face, and count from reactants that lie apart, so crowding changes them. A rate is the constant times each reactant's coverage, and a landing's is for one site at its dose's pressure. The bonds and the prefactor are rev-vdW-DF2's, and the prefactor goes with the electronic barrier at 300 °C. The lists of fastest steps rank only scissions, chosen transfers and desorption, and not additions or most other reverse steps, which may be faster.", "cycle": {"simulation": "rev-vdW-DF2's at 400 °C", "outcome": "no growth of Mo, with solid C favoured", "route": "A closed route for one unit of film, which doesn't run at any useful rate. It's pieced together from the commonest steps in any of that simulation's cycles, with a preference for taking up a co-reactant and for ordinary by-products. On balance this route takes up no Al(CH3)3.", "net": {"reaction": "Mo(N(CH3)2)4(g) → Mo(s) + 2 C2H2(g) + 4 HCN(g) + 8 H2(g)", "electronic energy, and free energy at 200, 300 and 400 °C with each gas at 1 bar, in eV": {"rev-vdW-DF2": [12.65, 1.93, 0.13, -1.68], "r²SCAN+rVV10": [13.92, 3.2, 1.41, -0.41], "optB88-vdW": [12.42, 1.7, -0.1, -1.92], "RPBE": [10.94, 0.22, -1.58, -3.39]}, "agreement": "The functionals disagree on the sign at 300 °C, where they differ by up to 2.99 eV, or 371% of its mean size.", "by_other_methods": {"about": "Enthalpy at 298 K, partly from measurement. The gases and the solid's free atoms are in each method, in Gaussians, with rev-vdW-DF2's vibrations. The atoms condense by their elements' measured enthalpies of sublimation (CRC Handbook, 2000), and a compound forms from its elements in rev-vdW-DF2. It has no spin–orbit coupling, whose lowering of a heavy atom would put deposition further downhill. No rate or simulation uses it. Against the tabulated enthalpies of 12 reductions of gaseous halides and oxides by H₂, the mean absolute error was 0.46 eV (20% of the mean size) in ωB97M-V, 0.55 (23%) in ωB97M(2) and 0.35 (15%) in CCSD(T). So ωB97M-V missed our pass mark (0.5 eV and 15%). On the 26 reactions by which the slabs' methods were checked, the mean absolute error was 0.72 eV (21% of the mean size) in ωB97M-V, 0.85 (25%) in ωB97M(2) and 0.32 (9.4%) in CCSD(T). On the 3 that burn ligands, the mean absolute error was 1.68 eV (2.7% of the mean size) in ωB97M-V, 1.68 (2.7%) in ωB97M(2) and 0.32 (2.1%) in CCSD(T) (on the 1 that gave a value). No scored case had Rh or Ir.", "enthalpy_at_25_°C_eV": {"CCSD(T)": 8.88, "ωB97M-V": 9.46, "ωB97M(2)": 9.49}}}, "doses": [{"dose": "Mo(N(CH3)2)4", "sum": "Mo(N(CH3)2)4(g) → Mo(s) + 4 HCN(g) + 8 H2(g) + 2 C2* + 4 H*", "steps": [{"step": "Mo(N(CH3)2)4(g) → Mo(N(CH3)2)4*", "rev-vdW-DF2": [-4.01, 0.0, 3.7, 3.6, 3.6], "r²SCAN+rVV10": [-4.4, 0.0, 3.7, 3.6, 3.6], "optB88-vdW": [-3.98, 0.0, 3.7, 3.6, 3.6], "RPBE": [-0.48, 0.0, -0.5, -1.3, -1.8]}, {"step": "Mo(N(CH3)2)4* → Mo(N(CH3)2)3* + N(CH3)2*", "rev-vdW-DF2": [-1.55, 0.05, 12.4, 12.5, 12.6], "r²SCAN+rVV10": [-1.57, 0.05, 12.4, 12.5, 12.5], "optB88-vdW": [-1.57, 0.04, 12.5, 12.6, 12.6], "RPBE": [-2.1, 0.0, 13.0, 13.1, 13.1], "bonds_at_the_saddle": "Mo–N 2.77 Å", "log10_prefactor": 12.9}, {"step": "Mo(N(CH3)2)3* → Mo(N(CH3)2)2* + N(CH3)2*", "rev-vdW-DF2": [-0.82, 0.54, 7.4, 8.4, 9.0], "r²SCAN+rVV10": [-0.87, 0.54, 7.3, 8.3, 9.0], "optB88-vdW": [-0.78, 0.54, 7.3, 8.3, 9.0], "RPBE": [-0.64, 0.5, 7.8, 8.7, 9.3], "bonds_at_the_saddle": "Mo–N 2.90 Å", "log10_prefactor": 13.1}, {"step": "Mo(N(CH3)2)2* → Mo(CH3NCH2)(N(CH3)2)* + H*", "rev-vdW-DF2": [-0.77, 0.82, 5.5, 6.7, 7.5], "r²SCAN+rVV10": [-0.88, 0.84, 5.3, 6.5, 7.4], "optB88-vdW": [-0.64, 0.95, 4.1, 5.6, 6.6], "RPBE": [-0.55, 1.03, 3.3, 4.9, 6.0], "bonds_at_the_saddle": "C–H 1.37 Å", "log10_prefactor": 13.9}, {"step": "Mo(CH3NCH2)(N(CH3)2)* → Mo(N(CH3)2)* + CH3NCH2*", "rev-vdW-DF2": [0.54, 0.98, 2.6, 4.5, 5.8], "r²SCAN+rVV10": [0.56, 1.04, 2.1, 4.0, 5.3], "optB88-vdW": [0.53, 0.95, 2.9, 4.7, 6.0], "RPBE": [0.47, 0.94, 3.2, 4.9, 6.1], "bonds_at_the_saddle": "Mo–N 2.92 Å", "log10_prefactor": 13.1}, {"step": "Mo(N(CH3)2)* → Mo* + N(CH3)2*", "rev-vdW-DF2": [-0.13, 0.48, 7.9, 8.7, 9.4], "r²SCAN+rVV10": [-0.15, 0.46, 8.1, 9.0, 9.5], "optB88-vdW": [-0.12, 0.48, 7.9, 8.7, 9.3], "RPBE": [-0.07, 0.55, 7.1, 8.1, 8.8], "bonds_at_the_saddle": "Mo–N 2.54 Å", "log10_prefactor": 13.0}, {"step": "N(CH3)2* → CH3NCH2* + H*", "times": "3", "rev-vdW-DF2": [-0.8, 0.67, 7.1, 8.1, 8.8], "r²SCAN+rVV10": [-0.91, 0.65, 7.3, 8.3, 8.9], "optB88-vdW": [-0.7, 0.78, 5.9, 7.1, 8.0], "RPBE": [-0.68, 0.76, 6.1, 7.3, 8.1], "bonds_at_the_saddle": "C–H 1.40 Å", "log10_prefactor": 14.0}, {"step": "CH3NCH2* → CH3NCH* + H*", "times": "4", "rev-vdW-DF2": [-0.65, 0.35, 10.7, 11.2, 11.5], "r²SCAN+rVV10": [-0.75, 0.35, 10.7, 11.2, 11.5], "optB88-vdW": [-0.62, 0.38, 10.4, 10.9, 11.3], "RPBE": [-0.59, 0.38, 10.4, 10.9, 11.3], "bonds_at_the_saddle": "C–H 1.55 Å", "log10_prefactor": 14.3}, {"step": "CH3NCH* → CH3N* + CH*", "times": "4", "rev-vdW-DF2": [-1.0, 0.79, 5.2, 6.6, 7.6], "r²SCAN+rVV10": [-1.09, 0.85, 4.6, 6.1, 7.2], "optB88-vdW": [-1.04, 0.75, 5.6, 7.0, 7.9], "RPBE": [-1.05, 0.79, 5.2, 6.6, 7.6], "bonds_at_the_saddle": "C–N 1.96 Å", "log10_prefactor": 13.5}, {"step": "CH3N* → CH2N* + H*", "times": "4", "rev-vdW-DF2": [-0.17, 0.48, 8.4, 9.0, 9.5], "r²SCAN+rVV10": [-0.22, 0.47, 8.4, 9.0, 9.5], "optB88-vdW": [-0.12, 0.54, 7.6, 8.4, 9.0], "RPBE": [-0.05, 0.58, 7.2, 8.1, 8.7], "bonds_at_the_saddle": "C–H 1.56 Å", "log10_prefactor": 13.2}, {"step": "CH2N* → HCN* + H*", "times": "4", "rev-vdW-DF2": [-0.71, 0.38, 10.4, 10.9, 11.2], "r²SCAN+rVV10": [-0.86, 0.31, 11.2, 11.5, 11.8], "optB88-vdW": [-0.62, 0.48, 9.3, 10.0, 10.5], "RPBE": [-0.59, 0.49, 9.3, 9.9, 10.4], "bonds_at_the_saddle": "C–H 1.35 Å", "log10_prefactor": 14.2}, {"step": "HCN* → HCN(g)", "times": "4", "rev-vdW-DF2": [3.36, 3.36, -18.3, -12.1, -7.8], "r²SCAN+rVV10": [3.65, 3.65, -21.4, -14.7, -10.0], "optB88-vdW": [3.23, 3.23, -16.9, -11.0, -6.8], "RPBE": [2.58, 2.58, -9.9, -5.2, -1.9], "log10_prefactor": 17.4}, {"step": "CH* → C* + H*", "times": "4", "rev-vdW-DF2": [-0.01, 1.11, 2.3, 4.2, 5.5], "r²SCAN+rVV10": [-0.03, 1.18, 1.5, 3.5, 4.9], "optB88-vdW": [0.04, 1.17, 1.6, 3.6, 5.0], "RPBE": [0.16, 1.24, 0.9, 3.0, 4.5], "bonds_at_the_saddle": "C–H 1.53 Å", "log10_prefactor": 13.9}, {"step": "2 C* → C2*", "times": "2", "rev-vdW-DF2": [-0.13, 1.65, -4.3, -1.3, 0.9], "r²SCAN+rVV10": [-0.1, 1.72, -5.0, -1.9, 0.4], "optB88-vdW": [-0.21, 1.57, -3.5, -0.6, 1.4], "RPBE": [-0.35, 1.39, -1.5, 1.1, 2.8], "bonds_at_the_saddle": "C–C 2.06 Å", "log10_prefactor": 13.2}, {"step": "2 H* → H2*, with no saddle by assumption", "times": "8", "note": "Many starts of H2* fell apart as they relaxed on the learned potential PET-MAD, so the simulation lets it split and rejoin with no saddle, beside any path that has one. DFT didn't test that.", "reaction_energy_eV": {"rev-vdW-DF2": 1.01, "r²SCAN+rVV10": 1.13, "optB88-vdW": 0.99, "RPBE": 0.95}}, {"step": "H2* → H2(g)", "times": "8", "rev-vdW-DF2": [0.4, 0.4, 10.5, 11.1, 11.6], "r²SCAN+rVV10": [0.49, 0.49, 9.5, 10.3, 10.9], "optB88-vdW": [0.35, 0.35, 11.0, 11.6, 11.9], "RPBE": [0.21, 0.21, 12.6, 12.8, 13.0], "log10_prefactor": 14.7}, {"step": "Mo* → Mo(s)", "reaction_energy_eV": {"rev-vdW-DF2": -1.12, "r²SCAN+rVV10": -1.18, "optB88-vdW": -1.03, "RPBE": -0.99}}]}, {"dose": "Al(CH3)3", "sum": "2 C2* + 4 H* → 2 C2H2(g)", "steps": [{"step": "C2* + H* → CHC*", "times": "2", "rev-vdW-DF2": [0.15, 1.15, 1.3, 3.4, 4.9], "r²SCAN+rVV10": [0.21, 1.24, 0.4, 2.6, 4.2], "optB88-vdW": [0.14, 1.19, 0.9, 3.0, 4.6], "RPBE": [0.1, 1.15, 1.3, 3.4, 4.9], "bonds_at_the_saddle": "C–H 1.39 Å", "log10_prefactor": 13.5}, {"step": "CHC* + H* → C2H2*", "times": "2", "rev-vdW-DF2": [0.03, 1.1, 2.0, 4.1, 5.5], "r²SCAN+rVV10": [0.08, 1.2, 1.0, 3.2, 4.8], "optB88-vdW": [0.01, 1.11, 1.9, 4.0, 5.4], "RPBE": [-0.01, 1.1, 2.0, 4.1, 5.5], "bonds_at_the_saddle": "C–H 1.69 Å", "log10_prefactor": 13.8}, {"step": "C2H2* → C2H2(g)", "times": "2", "rev-vdW-DF2": [4.13, 4.13, -26.5, -18.9, -13.6], "r²SCAN+rVV10": [4.46, 4.46, -30.1, -21.9, -16.1], "optB88-vdW": [3.98, 3.98, -24.9, -17.6, -12.5], "RPBE": [3.41, 3.41, -18.9, -12.6, -8.2], "log10_prefactor": 17.4}]}]}, "competing_reactions": {"fastest_steps_of_each_reactant_and_ligand": {"Mo(N(CH3)2)4*": [{"step": "Mo(N(CH3)2)4* → Mo(N(CH3)2)3* + N(CH3)2*", "values": "as above"}, {"step": "Mo(N(CH3)2)4* → Mo(CH3NCH2)(N(CH3)2)3* + H*", "rev-vdW-DF2": [-1.2, 0.39, 10.0, 10.6, 10.9], "r²SCAN+rVV10": [-1.3, 0.44, 9.6, 10.2, 10.6], "optB88-vdW": [-1.07, 0.45, 9.4, 10.0, 10.5], "RPBE": [-1.12, 0.21, 11.9, 12.1, 12.3], "bonds_at_the_saddle": "C–H 1.51 Å", "log10_prefactor": 14.0}, {"step": "Mo(N(CH3)2)4* + H* → Mo(N(CH3)2)3* + HN(CH3)2*", "rev-vdW-DF2": [-0.8, 1.39, -1.6, 1.0, 2.8], "r²SCAN+rVV10": [-0.75, 1.47, -2.4, 0.3, 2.2], "optB88-vdW": [-0.86, 1.42, -2.0, 0.6, 2.5], "RPBE": [-1.62, 1.33, -1.0, 1.5, 3.2], "bonds_at_the_saddle": "Mo–N 2.28 Å, N–H 1.35 Å", "log10_prefactor": 13.2}, {"step": "Mo(N(CH3)2)4* → Mo(N(CH3)2)4(g)", "rev-vdW-DF2": [4.01, 4.01, -20.4, -13.1, -7.9], "r²SCAN+rVV10": [4.4, 4.4, -24.6, -16.5, -10.9], "optB88-vdW": [3.98, 3.98, -20.1, -12.8, -7.7], "RPBE": [0.48, 0.48, 13.0, 13.1, 13.1], "log10_prefactor": 22.2}], "Al(CH3)3*": [{"step": "Al(CH3)3* → Al(CH3)2* + CH3*", "note": "Its lowest proposed path had no saddle. Any further barrier is the height of a pose on that path over the lowest one.", "rev-vdW-DF2": [-0.53, 0.0, 13.0, 13.1, 13.1], "r²SCAN+rVV10": [-0.52, 0.0, 13.0, 13.1, 13.1], "optB88-vdW": [-0.49, 0.0, 13.0, 13.1, 13.1], "RPBE": [-0.64, 0.0, 13.0, 13.1, 13.1], "log10_prefactor": 13.1}, {"step": "Al(CH3)3* → Al(CH3)3(g)", "rev-vdW-DF2": [1.86, 1.86, -0.5, 2.9, 5.3], "r²SCAN+rVV10": [2.17, 2.17, -3.8, 0.2, 3.0], "optB88-vdW": [1.77, 1.77, 0.4, 3.7, 6.0], "RPBE": [0.57, 0.57, 13.0, 13.1, 13.1], "log10_prefactor": 19.3}], "N(CH3)2*": [{"step": "N(CH3)2* → CH3NCH2* + H*", "values": "as above"}], "CH3*": [{"step": "CH3* → CH2* + H*", "rev-vdW-DF2": [-0.24, 0.65, 7.5, 8.5, 9.2], "r²SCAN+rVV10": [-0.32, 0.68, 7.2, 8.2, 9.0], "optB88-vdW": [-0.21, 0.69, 7.1, 8.2, 8.9], "RPBE": [-0.2, 0.69, 7.2, 8.2, 9.0], "bonds_at_the_saddle": "C–H 1.59 Å", "log10_prefactor": 14.3}, {"step": "CH3* → CH3(g)", "rev-vdW-DF2": [2.68, 2.68, -11.1, -6.3, -2.9], "r²SCAN+rVV10": [2.65, 2.65, -10.8, -6.0, -2.7], "optB88-vdW": [2.58, 2.58, -10.0, -5.3, -2.1], "RPBE": [2.04, 2.04, -4.3, -0.7, 1.9], "log10_prefactor": 17.3}]}, "the_precursor_alone": {"about": "One dose and purge of the precursor on the clean face at 400 °C, in rev-vdW-DF2's simulation.", "gases_given_off_less_taken_up_per_nm2": {"H2(g)": 12, "Mo(N(CH3)2)4(g)": -1.0, "N2(g)": 0.11}, "left_on_each_nm2": {"N*": 3.9, "C2*": 3.8, "C*": 0.65}, "one_of_its_routes": "Mo(N(CH3)2)4(g) → Mo(s) + 12 H2(g) + 4 C2* + 4 N*", "steps": [{"step": "Mo(N(CH3)2)4(g) → Mo(N(CH3)2)4*", "values": "as above"}, {"step": "Mo(N(CH3)2)4* → Mo(N(CH3)2)3* + N(CH3)2*", "values": "as above"}, {"step": "Mo(N(CH3)2)3* → Mo(N(CH3)2)2* + N(CH3)2*", "values": "as above"}, {"step": "Mo(N(CH3)2)2* → Mo(CH3NCH2)(N(CH3)2)* + H*", "values": "as above"}, {"step": "Mo(CH3NCH2)(N(CH3)2)* → Mo(N(CH3)2)* + CH3NCH2*", "values": "as above"}, {"step": "Mo(N(CH3)2)* → Mo* + N(CH3)2*", "values": "as above"}, {"step": "N(CH3)2* → CH3NCH2* + H*", "times": "3", "values": "as above"}, {"step": "CH3NCH2* → CH3NCH* + H*", "times": "4", "values": "as above"}, {"step": "CH3NCH* → CH3N* + CH*", "times": "4", "values": "as above"}, {"step": "CH3N* → CH2N* + H*", "times": "4", "values": "as above"}, {"step": "CH2N* → HCN* + H*", "times": "4", "values": "as above"}, {"step": "HCN* → CN* + H*", "times": "4", "rev-vdW-DF2": [-0.12, 1.12, 2.9, 4.8, 6.1], "r²SCAN+rVV10": [-0.18, 1.14, 2.7, 4.6, 5.9], "optB88-vdW": [-0.11, 1.14, 2.7, 4.6, 5.9], "RPBE": [-0.08, 1.16, 2.5, 4.4, 5.8], "bonds_at_the_saddle": "C–H 1.65 Å", "log10_prefactor": 14.6}, {"step": "CN* → C* + N*", "times": "4", "rev-vdW-DF2": [-0.51, 1.45, -1.8, 0.8, 2.7], "r²SCAN+rVV10": [-0.58, 1.51, -2.5, 0.3, 2.2], "optB88-vdW": [-0.52, 1.43, -1.6, 1.0, 2.8], "RPBE": [-0.43, 1.41, -1.4, 1.2, 3.0], "bonds_at_the_saddle": "C–N 1.88 Å", "log10_prefactor": 13.6}, {"step": "CH* → C* + H*", "times": "4", "values": "as above"}, {"step": "2 C* → C2*", "times": "4", "values": "as above"}, {"step": "2 H* → H2*, with no saddle by assumption", "times": "12", "values": "as above"}, {"step": "H2* → H2(g)", "times": "12", "values": "as above"}, {"step": "Mo* → Mo(s)", "values": "as above"}]}, "by_thermodynamics": {"about": "Each reactant's most favourable overall reaction by itself or with the film, whatever its rate, among the calculated solids and this network's gases, by rev-vdW-DF2's free energy at 300 °C.", "Mo(N(CH3)2)4": {"reaction": "23 Mo(s) + Mo(N(CH3)2)4(g) → 8 Mo2C(s) + 4 Mo2N(s) + 12 H2(g)", "electronic energy, and free energy at 200, 300 and 400 °C with each gas at 1 bar, in eV": {"rev-vdW-DF2": [-6.61, -15.47, -16.73, -18.03], "r²SCAN+rVV10": [-4.98, -13.84, -15.09, -16.4], "optB88-vdW": [-6.14, -14.99, -16.25, -17.55], "RPBE": [-2.38, -11.24, -12.49, -13.79]}, "agreement": "The functionals agree on the sign at 300 °C, where they differ by up to 4.24 eV, or 28% of its mean size."}, "Al(CH3)3": {"reaction": "9 Mo(s) + Al(CH3)3(g) → Mo3Al(s) + 3 Mo2C(s) + 9/2 H2(g)", "electronic energy, and free energy at 200, 300 and 400 °C with each gas at 1 bar, in eV": {"rev-vdW-DF2": [-1.52, -3.78, -4.08, -4.39], "r²SCAN+rVV10": [-1.05, -3.31, -3.6, -3.91], "optB88-vdW": [-1.21, -3.47, -3.77, -4.08], "RPBE": [-0.38, -2.64, -2.94, -3.25]}, "agreement": "The functionals agree on the sign at 300 °C, where they differ by up to 1.14 eV, or 32% of its mean size."}}, "decomposition_in_the_gas": {"method": "Single points in Gaussian bases in our DFT code, on PBE0-D3(BJ) structures, for the single steps that a search with the learned potential OrbMol-v2 found likeliest. Saddles have transition-state theory's rates, and bonds that break without one a ceiling, from rejoining at every collision. The rates are for 10 Pa of the vapour in 100 Pa of N2, and are forward ones alone, so less is lost where the products rejoin. Surfaces, chains and routes of several steps aren't counted, and can be far faster. Against 5 measured rates of silanes' and aluminium alkyls' eliminations at high pressure, the rates were off by a mean factor of 18.1 in ωB97M-V, 19.8 in PBE0-D3(BJ) and 86.0 in r²SCAN-D4. As free-energy barriers, in ωB97M-V, 8 differences between them of over 0.2 eV (0.68 on average) were 29% off, and 100% had the right sign. So ωB97M-V missed our pass mark (tenfold, with differences under 50% off and 85% right in sign). No transition metal's rate was checked, nor the slowing at low pressure. These rates aren't in the simulation.", "Mo(N(CH3)2)4": {"fastest_at_400_°C": "Mo(N(CH3)2)4 → Mo(N(CH3)2)3(CH3N) + CH3", "log10 of a ceiling on the calculated channels' forward rate per second at 200, 300 and 400 °C": {"ωB97M-V": [-1.0, 2.5, 5.1], "PBE0-D3(BJ)": [0.7, 4.1, 6.2], "r²SCAN-D4": [4.8, 6.6, 6.8], "ωB97M(2)": [0.7, 4.1, 6.2]}}, "Al(CH3)3": {"fastest_at_400_°C": "Al(CH3)3 → Al(CH3)2 + CH3", "log10 of a ceiling on the calculated channels' forward rate per second at 200, 300 and 400 °C": {"ωB97M-V": [-21.6, -14.8, -9.9], "PBE0-D3(BJ)": [-18.9, -12.6, -8.1], "r²SCAN-D4": [-17.6, -11.4, -7.1], "ωB97M(2)": [-21.1, -14.3, -9.6], "CCSD(T)": [-20.3, -13.7, -9.0]}}}}, "simulated_growth": {"about": "Simulated every 25 °C. Growth is the metal's atoms a nm² in the last cycle, and counts from 0.15. It's unlimited, as in chemical vapour deposition, if it's over 30 or if a dose of the precursor by itself still deposits over a quarter as much after 200 to 1,900 s of it, on the shared steps, which lack any traps or routes that this cycle's add. That deposit may then still be changing, by tenfold or more. What one reactant deposits otherwise is named at about that share, and etching is a net loss of the metal. Such rates assume an endless supply of gas. Self-limited growth needn't be saturated, since the cycle may clear the residues that stop a reactant by itself. A window is where growth is self-limited, the metal's share of the deposit is within 9 at.% of the film's, the precursor doesn't go on depositing with its residues, and no foreign solid is named. One is named only if it's favoured at the end of every dose (in unlimited growth, of the precursor's), among the elements and the incomplete set of compounds, nearly all binary, that were calculated. The face also has to hold over one atom a nm² of each of its foreign elements, even if only in whole ligands, so a solid may be favoured within a window too. Of several, the one that gains most for each of its atoms is named, though another may be more stable. All four functionals put every checked deposition from a halide, a carbonyl or RuO4 too far uphill, by about half of its enthalpy's mean size, so a lack of growth, or etching, may be false even where they agree.", "doubt": "The precursor's carbon has no sink in the model's main runs, so any that stays shuts the face, and limits the growth by assumption. A lack of deposition by the precursor alone, or a window's upper end, is therefore no sign that it's stable. In the other limit, if its carbon can also become graphite with no barrier, which may be too easy, the precursor alone first goes on depositing at 525 °C in rev-vdW-DF2. Only bare C atoms and chains become graphite, so any other fragments can jam the face, and delay that by over 100 K. Near or below the simulated amounts of C*, DFT's layers rebuild the face or react, so their saturation is unsure, and a real face may go on reacting.", "rev-vdW-DF2": {"outcomes": {"50 to 650 °C": "no growth of Mo, with solid C favoured"}, "°C": [100, 150, 200, 250, 300, 350, 400], "Mo in a cycle": [0, 0, 0, 0, 0, 0, 0], "Mo from the precursor alone, with no sink for its carbon": [0, 0, 0, 0, 0, 0, 0], "Mo from the precursor alone, if its residues can form solids, and its carbon graphite, with no barrier": [0.0064, 0, 0, 0, 0, 0, 0], "C left in broken ligands by its first dose": [9.6, 9.5, 8.9, 8.9, 8.8, 8.6, 8.3], "at_400_°C_where_the_cycles_give_no_growth": {"left_on_each_nm2": {"Al*": 14, "Al(CH3)*": 8.9, "C2*": 6.7, "C*": 0.86}}}, "r²SCAN+rVV10": {"outcomes": {"50 to 650 °C": "no growth of Mo, with solid C favoured"}, "°C": [100, 150, 200, 250, 300, 350, 400], "Mo in a cycle": [0, 0, 0, 0, 0, 0, 0], "Mo from the precursor alone, with no sink for its carbon": [0, 0, 0, 0, 0, 0, 0], "Mo from the precursor alone, if its residues can form solids, and its carbon graphite, with no barrier": [0, 0, 0, 0, 0, 0, 0], "still_changing_in_the_last_cycle": "350 to 375 °C", "C left in broken ligands by its first dose": [8.2, 11, 9.1, 8.9, 8.9, 8.8, 8.7], "at_400_°C_where_the_cycles_give_no_growth": {"left_on_each_nm2": {"Al*": 14, "Al(CH3)*": 8.9, "C2*": 6.9, "C*": 0.39}}}, "optB88-vdW": {"outcomes": {"50 to 650 °C": "no growth of Mo, with solid C favoured"}, "°C": [100, 150, 200, 250, 300, 350, 400], "Mo in a cycle": [0, 0, 0, 0, 0, 0, 0], "Mo from the precursor alone, with no sink for its carbon": [0, 0, 0, 0, 0, 0, 0], "Mo from the precursor alone, if its residues can form solids, and its carbon graphite, with no barrier": [0.027, 0, 0, 0, 0, 0, 0], "C left in broken ligands by its first dose": [10, 9.2, 8.9, 8.9, 8.8, 8.6, 8.1], "at_400_°C_where_the_cycles_give_no_growth": {"left_on_each_nm2": {"Al*": 14, "Al(CH3)*": 8.9, "C2*": 6.6, "C*": 1.0}}}, "RPBE": {"outcomes": {"50 to 650 °C": "no growth of Mo, with solid C favoured"}, "°C": [100, 150, 200, 250, 300, 350, 400], "Mo in a cycle": [0, 0, 0, 0, 0, 0, 0], "Mo from the precursor alone, with no sink for its carbon": [0, 0, 0, 0, 0, 0, 0], "Mo from the precursor alone, if its residues can form solids, and its carbon graphite, with no barrier": [0, 0, 0, 0, 0, 0, 0], "still_changing_in_the_last_cycle": "500 °C", "C left in broken ligands by its first dose": [2.9, 2.5, 2.5, 2.6, 2.0, 1.5, 1.1], "at_400_°C_where_the_cycles_give_no_growth": {"left_on_each_nm2": {"Al*": 14, "Al(CH3)*": 7.2, "C2*": 6.7, "C*": 0.61}}}, "rev-vdW-DF2, if every adsorbate crowds every other": {"50 °C": "no growth of Mo, with solid MoC favoured", "75 to 650 °C": "no growth of Mo, with solid C favoured"}}, "one_simulated_cycle": {"about": "Cycle 100 of rev-vdW-DF2's simulation at 400 °C, on each nm². Only the largest amounts are given.", "doses": [{"dose": "Mo(N(CH3)2)4", "gases_given_off_less_taken_up": {}, "left_after_its_purge": {"Al*": 14, "Al(CH3)*": 8.9, "C2*": 6.7, "C*": 0.86}}, {"dose": "Al(CH3)3", "gases_given_off_less_taken_up": {}, "left_after_its_purge": {"Al*": 14, "Al(CH3)*": 8.9, "C2*": 6.7, "C*": 0.86}}]}, "simulated_window_up_to_400_°C": {"rev-vdW-DF2": "none", "r²SCAN+rVV10": "none", "optB88-vdW": "none", "RPBE": "none", "agreement": "No functional has one.", "rev-vdW-DF2, if every adsorbate crowds every other": "none"}}